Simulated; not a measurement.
{"formula": "Ca2Au2Bi", "space_group": "P4/mbm", "property": "Bader charges", "method": {"name": "r²SCAN+rVV10, with Bader's analysis of the density", "program": "our DFT code", "known_error": "In our tests on over 100 crystals, our DFT code's and VASP's mean charges of an element differed by 0.01 e in the median, and by about 0.3 e at most, in perchlorates, where our DFT code's match a calculation with all the electrons."}, "notes": ["A Bader charge is not an oxidation state: in a salt it's usually smaller, and in an alloy it also counts how the atoms share the space.", "Our own script averages the atoms' charges, and gives any maximum of the density on a bond between two like atoms of a non-metal or metalloid to those atoms.", "Electrons between the atoms, as in an electride, count as an atom's unless the density has a maximum there.", "The values leave out spin–orbit coupling."], "structure": {"cell": {"a": 8.211, "c": 3.642}, "sites": [["Ca", "4g", 0.174, 0.674, 0], ["Au", "4h", 0.3799, 0.8799, 0.5], ["Bi", "2b", 0, 0, 0.5]], "relaxed_in": "r²SCAN+rVV10", "starting_structure": "a calculated one from the Alexandria database"}, "values": {"mean_charges_e": {"Ca": 1.41, "Au": -1.14, "Bi": -0.54}, "mean_basin_volumes_Å3": {"Ca": 13.6, "Au": 29.8, "Bi": 36.0}}, "ground_state": {"method": "r²SCAN+rVV10", "program": "our DFT code", "energy_above_hull_meV_per_atom": 41, "magnetic_order": "none"}, "notes_on_the_results": {"notes": ["The remaining notes are on the crystal's structure and ground state.", "Another structure of this formula, one from OQMD in space group Cmmm, lies 41 meV per atom below the crystal."]}, "run_times": {"this_property": ["Our DFT code, r²SCAN+rVV10 single point with Bader charges (10 atoms, 350 k-points): 31 s on 4 vCPUs (AMD EPYC)."]}}